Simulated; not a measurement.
{"formula": "RbLiBeF4", "space_group": "P6_3", "property": "effective masses", "method": {"name": "r²SCAN without spin–orbit coupling or phonons, as the bare bands' conductivity masses, averaged over each edge's carriers at 300 K", "program": "The DFT code and BoltzTraP2 26.3.1", "known_error": "We have no test on bands as narrow as its holes', whose masses depend strongly on the functional, and whose real carriers often hop as small polarons, while in our tests the electrons' masses of 12 semiconductors were 8% off HSE06's."}, "notes": ["A carrier's mass is the harmonic mean over directions.", "The distance to the next band is the least at one k-point, among the states within 0.1 eV of the edge.", "Values are capped at 50 mₑ. A heavier mass is only rough, and the interpolation's noise can make it far too light.", "Coordinates of k are in the reciprocal axes of the conventional cell.", "The remaining notes are on the crystal's structure and ground state.", "The gap of a halide in r²SCAN is typically 25 to 35% too narrow, by our tests."], "values": {"electron_mass_mₑ": 0.62, "electron_masses_by_direction_mₑ": {"in the ab plane": 0.6, "along c": 0.66}, "electron_density_of_states_mass_mₑ": 0.61, "effective_density_of_conduction_states_at_300_K_per_cm3": 1.2e+19, "conduction_bottom_at": "Γ", "distance_to_the_next_conduction_band_eV": 1.33, "hole_mass_mₑ": 13, "hole_masses_by_direction_mₑ": {"in the ab plane": "over 50", "along c": 5.0}, "hole_density_of_states_mass_mₑ": 25, "effective_density_of_valence_states_at_300_K_per_cm3": 3.1e+21, "valence_top_at": "near k = (0, 0, 0.3)", "distance_to_the_next_valence_band_eV": 0.0}, "structure": {"cell": {"a": 5.143, "c": 8.765}, "sites": [["Rb", "2a", 0, 0, 0], ["Li", "2b", "1/3", "2/3", 0.1921], ["Be", "2b", "1/3", "2/3", 0.8037], ["F", "2b", "1/3", "2/3", 0.9816], ["F", "6c", 0.0366, 0.6436, 0.7482]], "relaxed_in": "r²SCAN", "starting_structure": "a calculated one, made by putting other elements into a structure from the Materials Project or the Crystallography Open Database and relaxing it with the learned potential PET-OMat"}, "ground_state": {"method": "r²SCAN", "program": "dft", "energy_above_hull_meV_per_atom": 0, "magnetic_order": "none"}, "notes_on_the_results": {"notes": ["Holes, whose edge lies at a point near k = (0, 0, 0.3): 66 mₑ in the ab plane and 4.95 along c, with a harmonic mean of 12.9. Their density-of-states mass, with all bands and valleys, is 24.6 mₑ. At the edge's own wavevector, the next band lies 0.09 eV lower. Among the states within 0.1 eV of the edge, that vertical distance falls to zero."]}, "run_times": {"this_property": ["r²SCAN single point with band energies, 2 runs (14 atoms, 75 k-points): 9 s (bands at 1 k-point) and 12 s (bands at 36 k-points) on 4 vCPUs (Intel Xeon).", "r²SCAN single point with band energies, 4 runs (14 atoms, 75 k-points): from 8 s (bands at 198 k-points) to 19 s (bands at 320 k-points) on 16 vCPUs (AMD EPYC), summing to 49 s.", "BoltzTraP2, band interpolation and Boltzmann transport (14 atoms, 9 bands, 340 irreducible k-points): 9 s on 4 vCPUs (AMD EPYC).", "Together these used 15 vCPU-minutes."]}}